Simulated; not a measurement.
{"material": "amorphous Ti₄₈Lu₄₀Zr₁₂ oxide", "family": "amorphous high-κ oxides", "design": {"base": "Ti", "second": "Lu", "second_percent": 40, "third": "Zr", "third_percent": 12, "fourth": null, "fourth_percent": 0, "nitrogen": 0}, "nominal_atomic_percent": {"Lu": 14.29, "O": 64.29, "Ti": 17.14, "Zr": 4.29}, "method": "One cell of this glass, which learned potentials quenched from the melt and DFT then relaxed. One cell's values scatter about the glass's. Springs kept the hot anions from pairing. So fast a quench leaves more disorder than a real glass has, and the composition may really crystallise or unmix. VASP then calculated the cells in r²SCAN+rVV10 at one k-point, without spin. A cell counts as relaxed if no force is over 0.15 eV/Å. A learned potential proposes how the ions follow a strain or a field, and directions in which it slides are pinned. That can leave one cell's modulus a fifth too high. The moduli are Voigt's averages, an upper bound. Neighbours are counted within 1.32 times the cation's usual distance to its three nearest anions, and their means are over the cations. The mean bond length averages each kind of bond's median. The formation energy is from the elements' crystals and molecules, whose runs had their own cutoff and k-meshes, with no correction. The electrons' responses are plain r²SCAN's. The spectrum is of independent electrons on a finer mesh, with the empty bands raised by HSE06's shift. Tauc's line is fitted where α is 30,000 to 200,000 per cm, and no gap is given where it ends well below the cells' lowest transitions. The index is at 633 nm, from ε∞ in a finite field, with that spectrum's dispersion.", "check_against_measurements": {"summary": "Against measurements on dense films and bulk glasses of oxides and oxynitrides, this method's mean error, and its root-mean-square error in a change, were: density 1% low and 5% (45 cases); Young's modulus 18% low and 21% (29 cases); index 1% high and 3% (34 cases); dielectric constant κ 3% low and 37% (76 cases); Tauc gap 13% low and 23% (31 cases, and 1 with no value). Over amorphous materials of all sorts, they were 1% high and 2% for 50 bond lengths, and 1% high and 13% for 53 coordination numbers. No formation energy or thermal conductivity was compared.", "properties": {"density": {"bar": "met", "least_change_taken_as_resolved": "12%"}, "Young's modulus": {"bar": "missed, with an error in a change of 21% (23% among films), against a bar of 11% and 64% for predicting no change", "least_change_taken_as_resolved": "26%"}, "refractive index": {"bar": "missed, with an error in a change of 4.1% among films, against a bar of 3.5% and 19% for predicting no change", "least_change_taken_as_resolved": "7%"}, "dielectric constant κ": {"bar": "missed, with an error in a change of 37% (45% among films), against a bar of 15% and 90% for predicting no change", "least_change_taken_as_resolved": "57%"}, "Tauc gap": {"bar": "missed, with an error in a change of 23%, against a bar of 9% and 39% for predicting no change", "least_change_taken_as_resolved": "26%"}, "mean bond length": {"bar": "missed, with an error in a change of 2.7% among films, against a bar of 2% and 22% for predicting no change", "least_change_taken_as_resolved": "4%"}, "mean coordination number": {"bar": "missed, with an error in a change of 13% (15% among films), against a bar of 10% and 69% for predicting no change", "least_change_taken_as_resolved": "17%"}}}, "atoms_in_the_cell": {"Lu": 14, "O": 63, "Ti": 17, "Zr": 4}, "density_g_per_cm3": 6.475, "youngs_modulus_gpa": 108.631, "mean_coordination": 6.2, "mean_bond_length_angstrom": 2.11, "formation_energy_ev_per_atom": -3.529, "static_dielectric_constant": 25.129, "refractive_index": 2.22, "tauc_gap_ev": 4.329, "bulk_modulus_gpa": 100.928, "shear_modulus_gpa": 41.129, "electronic_dielectric_constant": 4.706, "hse06_gap_between_levels_at_gamma_ev": 4.345, "failures": [], "structure_from_the_learned_potential": {"cubic_cell_side_angstrom": 10.59, "positions_angstrom": {"Lu": [[6.242, 1.88, 3.009], [2.264, 9.938, 9.659], [5.288, 3.145, 0.047], [10.467, 5.307, 5.606], [1.106, 1.32, 7.423], [10.434, 7.875, 7.406], [7.8, 5.04, 8.185], [0.336, 10.426, 3.15], [1.618, 7.326, 0.863], [10.45, 4.3, 2.424], [4.759, 1.712, 7.12], [5.011, 7.293, 1.422], [9.583, 2.096, 4.989], [2.628, 7.065, 4.087]], "O": [[8.834, 6.235, 9.595], [5.576, 5.974, 3.392], [8.809, 6.326, 6.802], [7.171, 7.053, 1.816], [3.942, 5.131, 8.172], [10.554, 3.141, 0.459], [7.372, 1.579, 4.966], [0.599, 8.609, 10.051], [3.101, 8.764, 5.292], [7.538, 0.404, 1.838], [1.291, 8.471, 2.861], [9.014, 9.018, 8.59], [6.327, 6.723, 8.323], [0.446, 0.58, 9.376], [10.332, 6.616, 1.582], [9.433, 2.394, 2.813], [0.594, 3.5, 4.625], [2.384, 0.8, 3.201], [3.693, 8.01, 8.003], [3.152, 4.227, 4.01], [9.341, 10.559, 4.687], [3.171, 0.496, 8.093], [8.331, 3.154, 9.39], [3.14, 6.152, 1.965], [5.923, 9.467, 9.38], [0.913, 5.803, 3.638], [5.829, 9.298, 1.307], [4.693, 10.426, 6.17], [4.96, 0.253, 3.652], [2.45, 0.883, 0.524], [0.358, 7.564, 5.293], [1.754, 3.218, 2.129], [8.533, 8.695, 0.532], [9.245, 8.774, 3.023], [8.91, 6.191, 4.074], [5.024, 1.124, 1.093], [7.185, 0.082, 7.166], [5.731, 5.261, 0.579], [3.912, 6.089, 5.627], [0.997, 5.76, 7.384], [5.153, 3.031, 5.294], [0.876, 1.052, 5.158], [8.379, 8.597, 6.161], [6.717, 2.958, 7.401], [2.791, 2.341, 6.153], [8.166, 0.616, 9.914], [7.026, 3.906, 3.742], [8.511, 4.915, 1.483], [6.374, 5.297, 6.018], [5.786, 1.531, 9.27], [4.161, 8.449, 3.131], [1.747, 5.807, 10.019], [7.056, 2.914, 1.251], [6.861, 9.062, 4.1], [9.485, 1.639, 7.249], [8.789, 3.897, 5.976], [10.121, 0.261, 1.179], [3.222, 3.617, 0.198], [4.887, 3.516, 2.311], [1.368, 9.482, 7.395], [3.251, 8.805, 0.637], [5.794, 8.022, 6.159], [1.63, 3.063, 8.811]], "Ti": [[7.982, 1.755, 8.279], [2.103, 4.905, 8.597], [6.309, 0.186, 10.551], [1.679, 2.519, 0.123], [6.776, 4.896, 2.086], [7.786, 10.224, 5.38], [4.929, 9.285, 4.657], [7.596, 9.138, 2.086], [4.815, 4.785, 4.639], [9.851, 9.905, 10.131], [10.327, 7.4, 3.514], [3.244, 4.279, 2.073], [3.188, 9.435, 6.954], [2.096, 2.335, 4.503], [4.722, 6.583, 7.342], [8.716, 6.695, 0.687], [7.054, 3.41, 5.566]], "Zr": [[7.118, 8.728, 7.992], [8.886, 2.045, 0.834], [7.462, 6.937, 5.275], [3.727, 10.395, 2.008]]}}, "structure_relaxed_by_dft": {"cubic_cell_side_angstrom": 10.594, "positions_angstrom": {"Lu": [[6.275, 1.87, 3.021], [2.27, 9.939, 9.661], [5.381, 3.148, 0.024], [10.458, 5.337, 5.604], [1.095, 1.314, 7.44], [10.448, 7.879, 7.445], [7.78, 5.033, 8.123], [0.335, 10.46, 3.151], [1.61, 7.327, 0.852], [10.459, 4.304, 2.419], [4.775, 1.699, 7.133], [5.012, 7.301, 1.42], [9.58, 2.112, 5.011], [2.628, 7.063, 4.09]], "O": [[8.792, 6.225, 9.591], [5.613, 5.986, 3.416], [8.803, 6.373, 6.788], [7.183, 7.091, 1.838], [3.897, 5.153, 8.188], [10.552, 3.112, 0.442], [7.365, 1.589, 4.98], [0.603, 8.554, 9.959], [3.093, 8.782, 5.281], [7.542, 0.382, 1.826], [1.297, 8.486, 2.841], [8.982, 9.014, 8.59], [6.296, 6.718, 8.299], [0.425, 0.542, 9.373], [10.325, 6.633, 1.581], [9.462, 2.347, 2.822], [0.592, 3.517, 4.617], [2.415, 0.847, 3.218], [3.665, 8.03, 7.994], [3.145, 4.23, 3.982], [9.342, 10.583, 4.701], [3.185, 0.505, 8.112], [8.28, 3.162, 9.402], [3.148, 6.151, 1.957], [5.953, 9.445, 9.405], [0.91, 5.82, 3.628], [5.825, 9.315, 1.324], [4.668, 10.43, 6.156], [4.985, 0.232, 3.639], [2.426, 0.884, 0.551], [0.373, 7.578, 5.293], [1.766, 3.261, 2.071], [8.55, 8.681, 0.536], [9.254, 8.8, 3.033], [8.921, 6.211, 4.068], [5.03, 1.136, 1.073], [7.148, 0.083, 7.161], [5.75, 5.277, 0.597], [3.903, 6.075, 5.627], [0.969, 5.785, 7.417], [5.15, 3.033, 5.285], [0.88, 1.064, 5.179], [8.352, 8.618, 6.154], [6.694, 2.979, 7.405], [2.786, 2.373, 6.191], [8.188, 0.603, 9.921], [7.068, 3.907, 3.757], [8.515, 4.939, 1.51], [6.379, 5.302, 6.007], [5.849, 1.507, 9.258], [4.173, 8.435, 3.139], [1.716, 5.713, 10.087], [7.106, 2.912, 1.271], [6.867, 9.034, 4.099], [9.462, 1.634, 7.274], [8.784, 3.919, 6.02], [10.138, 0.214, 1.165], [3.302, 3.578, 0.199], [4.941, 3.545, 2.343], [1.356, 9.535, 7.369], [3.263, 8.803, 0.637], [5.765, 8.019, 6.143], [1.641, 3.06, 8.831]], "Ti": [[7.949, 1.752, 8.308], [2.071, 4.894, 8.606], [6.329, 0.158, 10.587], [1.71, 2.54, 0.154], [6.786, 4.906, 2.116], [7.782, 10.229, 5.381], [4.923, 9.278, 4.661], [7.616, 9.108, 2.1], [4.805, 4.768, 4.632], [9.846, 9.874, 10.106], [10.341, 7.417, 3.516], [3.288, 4.286, 2.034], [3.166, 9.457, 6.943], [2.102, 2.342, 4.539], [4.685, 6.589, 7.341], [8.711, 6.694, 0.676], [7.054, 3.427, 5.569]], "Zr": [[7.09, 8.717, 7.97], [8.916, 2.006, 0.841], [7.444, 6.958, 5.228], [3.746, 10.404, 2.011]]}}, "run_times": ["melt and quench on the learned potential PET-MAD-S 1.6 (with VASP's single points, to correct its pressure), 6 runs (98 to 101 atoms): 5,930 to 9,531 s each on 4 vCPUs (AMD EPYC).", "r²SCAN+rVV10 relaxation in VASP, 6 runs (98 to 101 atoms): 1,806 to 9,459 s each on 16 vCPUs (AMD EPYC, Intel Xeon).", "r²SCAN response to a field in VASP, 4 runs (98 to 101 atoms): 1,794 to 3,997 s each on 16 vCPUs (AMD EPYC, Intel Xeon).", "r²SCAN+rVV10 force constants in VASP, 4 runs (98 to 101 atoms): 1,477 to 1,729 s each on 16 vCPUs (AMD EPYC, Intel Xeon).", "r²SCAN+rVV10 elastic constants in VASP, 6 runs (98 to 101 atoms): 2,564 to 4,748 s each on 16 vCPUs (AMD EPYC, Intel Xeon).", "HSE06 levels in VASP, 4 runs (98 to 101 atoms): 477 to 887 s each on 16 vCPUs (AMD EPYC, Intel Xeon).", "r²SCAN optical spectrum in VASP, 4 runs (98 to 101 atoms): 868 to 1,124 s each on 16 vCPUs (AMD EPYC, Intel Xeon)."]}